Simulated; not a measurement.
{"formula": "GaAl3Sb4", "space_group": "P-43m", "property": "point defect", "of": {"defect": "O on Sb's site"}, "method": {"name": "HSE06 supercell at one k-point, with the atoms held where r²SCAN+rVV10 left them after a search in PBEsol, and corrected for its size", "program": "VASP 6.6.1, with our DFT code for the band gap and the permittivities, and pydefect 0.10.1 for the correction", "known_error": "Twenty donors' levels were 0.13 eV from measured ones on average, but the eight deeper than 0.1 eV were 0.3 off and the worst 1.2."}, "notes": ["Charges from +1 to −1 were calculated, in a supercell of 48 atoms whose images lie 10.6 Å apart. There, at one mean-value k-point, away from Γ, VASP relaxed nine defect structures with PBEsol, and then, with r²SCAN+rVV10, the best at each charge that the defect held. A relaxation stops, often at its first step in the second functional, once it is predicted to gain under 4 meV more in the first or 8 meV in the second, and that gain is counted. One that runs out of steps may have up to 50 meV left. The size correction (after Kumagai and Oba) uses a static permittivity of 12.5.", "Only the nearest neighbours are listed, so longer bonds may be left out.", "The remaining notes are on the crystal's structure and ground state.", "Without spin–orbit coupling, a narrow gap in r²SCAN+rVV10 of a compound of Sb, Te, Hg or Tl can be too wide as well as too narrow.", "With spin–orbit coupling a gap in r²SCAN+rVV10 is usually too narrow, so it needn't be nearer the real one than the gap without."], "structure": {"cell": {"a": 6.146}, "sites": [["Ga", "1a", 0, 0, 0], ["Al", "3c", 0, 0.5, 0.5], ["Sb", "4e", 0.2494, 0.2494, 0.2494]], "relaxed_in": "r²SCAN+rVV10", "starting_structure": "an ordered model of a disordered alloy, made by putting other elements into a structure from the Materials Project or the Crystallography Open Database and relaxing it with the learned potential PET-OMat"}, "values": {"host_band_gap_eV": 1.12, "stable_charges": [1, -1], "further_charges_may_be_stable": true, "transition_levels": [{"charges": "+1/-1", "above_valence_band_eV": 0.77, "below_conduction_band_eV": 0.36}]}, "ground_state": {"method": "r²SCAN+rVV10", "program": "our DFT code", "energy_above_hull_meV_per_atom": 2, "magnetic_order": "none"}, "notes_on_the_results": {"notes": ["VASP then ran HSE06 on three of the defect's structures and on the perfect cell, with the atoms held. Those are the states that were stable in r²SCAN or might become so, and the hybrid hasn't tested any other charge. The valence-band top is the perfect cell's highest level, moved by r²SCAN's step from its k-point to the true top, and the gap of 1.1 eV is HSE06's by our DFT code. These values leave out spin–orbit coupling, which narrows the ground state's gap by 0.21 eV.", "As the Fermi level rises through the gap, the defect's charge goes from +1 to −1. (+1/−1) lies 0.77 eV above the valence-band top and 0.36 eV below the conduction-band bottom. It takes more than one electron at once, but there the charge 0 lies 0.08 eV higher, so near that a negative U isn't shown.", "Counting from the valence-band top, the study from r²SCAN+rVV10's energies, in the same gap, has (+1/−1) at 0.60 eV.", "At a charge of +1, it has 3 Al at 1.93 Å, where Sb had 1 Ga at 2.65 Å and 3 Al at 2.66 Å, and lies 0.7 Å off the site. At a charge of −1, it has 3 Al at 1.87 to 1.95 Å, where Sb had 1 Ga at 2.65 Å and 3 Al at 2.66 Å, and lies 0.9 Å off the site, and one Al atom has moved 1.1 Å towards the defect's site."]}, "run_times": {"this_property": ["Our DFT code, r²SCAN single point, 2 runs (8 atoms): 5 s (54 k-points) and 8 s (256 k-points) on 4 vCPUs (AMD EPYC).", "Our DFT code, r²SCAN single point with band energies, 3 runs (8 atoms, 5×5×5 k-mesh): from 6 s (bands at 4 k-points) to 11 s (bands at 36 k-points) on 4 vCPUs (AMD EPYC), summing to 23 s.", "Our DFT code, HSE06 single point (8 atoms, 54 k-points): 17 s on 16 vCPUs (AMD EPYC).", "Our DFT code, r²SCAN DFPT Γ-point phonons, permittivity and Born charges with their ground state (8 atoms, 5×5×5 k-mesh, 7×7×7 k-mesh for the density and further k-points of its own for the field's response): 27 s on 16 vCPUs (AMD EPYC).", "pydefect, finite-size charge corrections, 10 runs: 2 to 3 s each on 4 vCPUs (AMD EPYC), summing to 24 s.", "Its runs, timed or not, include those on the perfect crystal, and the semilocal search for the defect's structures."]}}